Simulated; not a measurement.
{"formula": "K6OCl3", "space_group": "R-3c", "property": "relaxed structure and formation energy", "method": {"name": "r²SCAN+rVV10", "program": "dft"}, "notes": ["A learned potential took the relaxation's first steps, and DFT finished it. No distortion of lower symmetry was looked for, except any that an order of spins or orbitals brings, so the crystal may be unstable against one.", "The formation energy is relative to bcc K, O₂ molecules and Cl₂ molecules.", "Our list of phases has no other structure of this formula, so none was compared.", "r²SCAN+rVV10 can choose the wrong magnetic order, or give one to a crystal that really has none."], "structure": {"cell": {"a": 12.031, "c": 14.658}, "sites": [["K", "36f", 0.027, 0.1841, 0.399], ["O", "6b", 0, 0, 0], ["Cl", "18e", 0.3742, 0, 0.25]], "relaxed_in": "r²SCAN+rVV10", "before_relaxation": {"source": "a calculated one from the Alexandria database", "space_group": "R-3c", "cell": {"a": 12.451, "c": 14.895}, "sites": [["K", "36f", 0.0288, 0.1835, 0.4001], ["O", "6b", 0, 0, 0], ["Cl", "18e", 0.3694, 0, 0.25]]}}, "values": {"formation_energy_eV_per_atom": -1.708, "energy_above_hull_meV_per_atom": 30, "cohesive_energy_eV_per_atom": 2.94, "band_gap_eV": 0.65, "gap_is_direct": false, "least_direct_gap_eV": 0.9, "density_g_per_cm3": 1.94, "volume_Å3_per_atom": 30.62, "magnetic_order": "antiferromagnetic", "kind_of_order_is_decided_in_this_method": true, "net_moment_μB_per_formula_unit": 0.0, "dimensions_of_bonding": 3, "is_polar": false, "nearest_neighbours_Å": {"K–O": 2.55, "K–Cl": 3.2}, "neighbours": {"K": "1 O at 2.55 Å and 4 Cl at 3.20 to 3.35 Å [distorted KOCl₄ square pyramid]", "O": "6 K at 2.55 Å", "Cl": "8 K at 3.20 to 3.35 Å"}, "shortest_distances_of_other_pairs_Å": {"K–K": 3.59}, "lowest_mixture_of_other_formulas": [{"formula": "KCl", "space_group": "Fm-3m", "share_of_atoms": 0.6, "formation_energy_eV_per_atom": -2.288, "structure_is_from": "the Materials Project"}, {"formula": "K2O", "space_group": "Fm-3m", "share_of_atoms": 0.3, "formation_energy_eV_per_atom": -1.214, "structure_is_from": "the Materials Project"}, {"formula": "K", "share_of_atoms": 0.1}], "energy_above_that_mixture_meV_per_atom": 30}, "notes_on_the_results": {"notes": ["The hull is built from a list of measured and predicted phases of these elements, in the same method. Most of those were relaxed by a learned potential and then loosely by DFT, which in a few left the potential's cell as it was. Unlike the crystal, the competing phases and elements weren't searched for opposed orders of spins that no one atom holds, which could lower some of them.", "The relaxed crystal is itself among the listed phases, one from Alexandria.", "Each spin is spread over several atoms or lies between them. The spin density's absolute value adds up to 0.90 μB per formula unit, and the moments within atomic spheres, without their signs, to 0.06. The state that counts as parallel spins has a net moment of 0.99 μB per formula unit.", "The band gap is indirect, from the zone-boundary point k = (0, 1, 0.5) to the zone-boundary point k = (0.5, 0, 0.5). The least direct gap lies at the zone-boundary point k = (0.5, 0, 0.5). Here k is in the reciprocal axes of the conventional cell."], "on_the_method": {"known_error": "On compounds with a large volume per atom in our tests, it missed measured formation enthalpies by 0.06 eV per atom and volumes by 1.7% on average. Its competing phases and elements may have used any of our builds. Put on one zero, their energies agreed within 0.13 meV per atom in nine of ten, but about one magnetic run in fifty ended in another state."}}, "run_times": {"relaxation_and_ground_state": ["The learned potential PET-MAD, first guess at the structure, which DFT may not use (20 atoms): 10 s on 4 vCPUs (Intel Xeon).", "r²SCAN+rVV10 single point, 11 runs (20 atoms): from 7 s (3×3×3 k-mesh, spin-polarised) to 32 s (54 k-points, spin-polarised, light settings) on 16 vCPUs, summing to 2.8 min.", "r²SCAN+rVV10 single point (20 atoms, 54 k-points, light settings): 12 s on 4 vCPUs (AMD EPYC).", "r²SCAN+rVV10 relaxation, 3 runs (20 atoms): from 12 s (80 k-points, 4 steps) to 18 s (54 k-points, spin-polarised, 5 steps) on 16 vCPUs (AMD EPYC), summing to 44 s.", "r²SCAN+rVV10 single point, 14 runs (spin-polarised): from 35 s (20 atoms, 32 k-points, light settings) to 4.0 min (40 atoms, 16 k-points, light settings) on 4 vCPUs (Intel Xeon), summing to 28 min.", "r²SCAN+rVV10 single point, 4 runs (40 atoms, 80 k-points, spin-polarised): 1.9 to 11 min each on 16 vCPUs (Intel Xeon), summing to 22 min.", "r²SCAN+rVV10 single point with band energies (20 atoms, 175 k-points, bands at 44 k-points, spin-polarised): 2.1 min on 16 vCPUs (Intel Xeon).", "r²SCAN+rVV10 single point with band energies (20 atoms, 175 k-points, bands at 21 k-points, spin-polarised): 5.9 min on 4 vCPUs (Intel Xeon).", "Together these used 9.8 vCPU-hours."]}}